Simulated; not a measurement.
{"formula": "MnTiVSe2S2", "space_group": "Cm", "property": "surface energy and band edges", "of": {"face": "(2 0 1)", "terminations": ["half a plane of Mn, with S at 0.25 Å beneath it as cut", "half a plane of Mn, with S at 0.10 Å beneath it as cut"]}, "method": {"name": "r²SCAN on a slab, with HSE06 for the band edges that are marked so", "program": "dft", "known_error": "Magnets with a gap are untested, and on ten faces of other crystals ionisation energies were on average 0.8 eV too low in r²SCAN and 0.4 eV off in HSE06, and up to 1.7 and 1.1 too low."}, "notes": ["The slab was started in the crystal's magnetic order, and no other was tried at the face.", "The moments are sizes, for each element's outermost atoms, however deep those lie. Each is within a sphere whose radius is about 0.4 of its atom's shortest bond, so a change in that bond at the face changes the value by that alone.", "The cut leaves half of one plane on each side, and a face that ends in a whole plane can have very different values.", "The slab's two sides differ, so its energy and stress are their means, and any pair of numbers is in the order of the terminations.", "The slab's atoms weren't shaken in DFT, so any distortion that orders the orbitals at the face may have been missed. In our tests with a U on six faces whose ions have a choice of orbitals, shaking lowered two surface energies, by 12 and 23%.", "The slab is bare and stoichiometric. A learned potential (PET-OMat) chose its cut and starting positions, from which r²SCAN relaxed it, with its middle held. A reconstruction may have been missed.", "The remaining notes are on the crystal's structure and ground state.", "r²SCAN can choose the wrong magnetic order, or give one to a crystal that really has none."], "caution": "The crystal's structure or ground state is in some doubt; see the notes after the results.", "values": {"mean_surface_energy_J_per_m2": 0.56, "ionisation_energy_eV": [4.57, 4.47], "electron_affinity_eV": [4.16, 4.06], "ionisation_energy_hse06_eV": [5.02, 4.66], "electron_affinity_hse06_eV": [4.07, 3.71], "mean_tensile_surface_stress_averaged_over_directions_N_per_m": 0.3, "outer_atoms_move_out_from_slab_middle_A": [{"Mn": -0.41}, {"Mn": -0.36}], "moment_within_spheres_of_topmost_atoms_μB": [{"Mn": 4.07, "V": 1.83}, {"Mn": 4.0, "V": 2.0}], "their_moment_within_spheres_in_the_crystal_μB": [{"Mn": 4.15, "V": 1.96}, {"Mn": 4.15, "V": 1.96}]}, "structure": {"cell": {"a": 13.544, "b": 3.576, "c": 6.207, "beta": 116.62}, "sites": [["Mn", "2a", 0, 0, 0], ["Ti", "2a", 0.2604, 0, 0.2179], ["V", "2a", 0.748, 0, 0.7925], ["Se", "2a", 0.3682, 0, 0.7051], ["Se", "2a", 0.6399, 0, 0.3158], ["S", "2a", 0.1303, 0, 0.8142], ["S", "2a", 0.8782, 0, 0.2145]], "relaxed_in": "r²SCAN", "starting_structure": "a calculated one from the Open Quantum Materials Database", "slab": {"atoms": 84, "thickness_A": 20.4, "surface_cell": {"a": 7.15, "b": 11.2, "gamma": 80.7}}}, "ground_state": {"method": "r²SCAN", "program": "dft", "energy_above_hull_meV_per_atom": 0, "magnetic_order": "antiferromagnetic"}, "notes_on_the_results": {"notes": ["The cut breaks 5.1 Mn–Se (2.60 to 2.72 Å), 2.5 Mn–S (2.50 to 2.54 Å), 2.5 Ti–Se (2.71 Å) and 2.5 V–Se (2.65 Å) bonds per nm², besides 1.3 Mn–Ti (3.16 Å) and 1.3 Mn–V (3.06 Å) contacts, for the two new faces together.", "The remaining notes are on the crystal's structure and ground state.", "In its magnetic order, a distortion shifts atoms by up to 0.01 Å, which is averaged out in the structure that is given.", "Without a U, the gap in r²SCAN of a compound with moments on an open d shell can be several times too narrow."]}, "run_times": {"this_property": ["The learned potential PET-OMat, first guess at the structure, which DFT may not use (14 atoms): 8 s on 4 vCPUs (AMD EPYC).", "The learned potential PET-OMat, screening and relaxations of candidate slabs, 4 runs (at most 96 atoms): from 55 s (1 face) to 2.6 min (15 faces) on 16 vCPUs (Intel Xeon), summing to 6.0 min.", "r²SCAN single point, 22 runs (spin-polarised): from 28 s (14 atoms, 128 k-points) to 9.5 min (84 atoms, 40 k-points, cell with vacuum) on 16 vCPUs, summing to 73 min.", "r²SCAN single point, 2 runs (spin-polarised, cell with vacuum): 11 min (126 atoms, 27 k-points) and 11 min (112 atoms, 32 k-points) on 32 vCPUs (Intel Xeon).", "r²SCAN relaxation in a fixed cell, 6 runs (spin-polarised, cell with vacuum): from 56 s (28 atoms, 16 k-points, 6 steps) to 8.6 min (84 atoms, 8 k-points, 5 steps) on 16 vCPUs (Intel Xeon), summing to 27 min.", "r²SCAN relaxation in a fixed cell (126 atoms, 12 k-points, spin-polarised, cell with vacuum, 5 steps): 9.4 min on 32 vCPUs (Intel Xeon).", "r²SCAN single point with band energies, 3 runs (spin-polarised): from 13 s (14 atoms, 64 k-points, bands at 1 k-point) to 22 min (84 atoms, 12 k-points, bands at 17 k-points, cell with vacuum) on 16 vCPUs (Intel Xeon), summing to 25 min.", "r²SCAN single point with band energies (14 atoms, 36 k-points, bands at 1 k-point, spin-polarised): 41 s on 4 vCPUs (Intel Xeon).", "HSE06 single point with band energies (14 atoms, 36 k-points, bands at 8 k-points, spin-polarised): 1.9 min on 16 vCPUs (Intel Xeon).", "PBEsol+U single point (14 atoms, 8 k-points, spin-polarised): 10 s on 4 vCPUs (AMD EPYC).", "HSE06 single point (14 atoms, 36 k-points, spin-polarised): 5.9 min on 16 vCPUs (AMD EPYC).", "HSE06 single point, 3 runs (spin-polarised, cell with vacuum): from 6.0 min (28 atoms, 9 k-points) to 45 min (84 atoms, 4 k-points) on 16 vCPUs (Intel Xeon), summing to 93 min.", "Together these used 79 vCPU-hours.", "These runs were for 5 cuts of its faces together."]}}